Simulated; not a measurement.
{"formula": "Sr2AuP", "space_group": "P2_1/m", "property": "effective masses", "method": {"name": "r²SCAN+rVV10 without spin–orbit coupling or phonons, as the bare bands' conductivity masses, averaged over each edge's carriers at 300 K", "program": "The DFT code and BoltzTraP2 26.3.1", "known_error": "In our tests against HSE06 with spin–orbit coupling, r²SCAN's mean masses were 8% off for the electrons of 12 semiconductors and 13% off for the holes of nine, which were mostly too light."}, "notes": ["A carrier's mass is the harmonic mean over directions.", "The distance to the next band is the least at one k-point, among the states within 0.1 eV of the edge.", "Spin–orbit coupling on its heavy atoms can change the masses markedly.", "Coordinates of k are in the reciprocal axes of the conventional cell."], "caution": "Some of these results are doubtful; see the notes after them.", "values": {"electron_mass_mₑ": 0.36, "electron_masses_by_direction_mₑ": {"at 5° from the normal to the ab plane": 0.15, "along b": 1.1, "at 5° from a": 1.7}, "electron_density_of_states_mass_mₑ": 0.91, "effective_density_of_conduction_states_at_300_K_per_cm3": 2.2e+19, "conduction_bottom_at": "near k = (0.16, 0, −0.56)", "distance_to_the_next_conduction_band_eV": 0.33, "hole_mass_mₑ": 0.9, "hole_masses_by_direction_mₑ": {"at 8° from c": 0.65, "at 8° from the normal to the bc plane": 1.1, "along b": 1.1}, "hole_density_of_states_mass_mₑ": 1.4, "effective_density_of_valence_states_at_300_K_per_cm3": 4.4e+19, "valence_top_at": "near k = (0.16, 0, −0.56)", "distance_to_the_next_valence_band_eV": 0.09}, "structure": {"cell": {"a": 6.126, "b": 4.659, "c": 8.18, "beta": 109.82}, "sites": [["Sr", "2e", 0.2263, 0.25, 0.4338], ["Sr", "2e", 0.2398, 0.25, 0.9323], ["Au", "2e", 0.6841, 0.25, 0.7945], ["P", "2e", 0.6745, 0.25, 0.295]], "relaxed_in": "r²SCAN+rVV10", "starting_structure": "a calculated one from the Alexandria database"}, "ground_state": {"method": "r²SCAN+rVV10", "program": "dft", "energy_above_hull_meV_per_atom": 37, "magnetic_order": "none"}, "notes_on_the_results": {"notes": ["HSE06 puts the valence top near k = (0.38, 0.01, 0.3), so the holes' masses may differ from these.", "The remaining notes are on the crystal's structure and ground state.", "An estimate puts this formula's other structure higher. It rests on a stored DFT result in the DFT code's r²SCAN, shifted by a fit to the scale of the DFT code's r²SCAN+rVV10. Only the shift depends on a structure that a learned potential relaxed.", "At its size, the gap in r²SCAN+rVV10 is typically 20 to 40% too narrow, by our tests, and can be under half the real one."]}, "run_times": {"this_property": ["r²SCAN+rVV10 single point with band energies, 2 runs (8 atoms, 40 k-points): 7 s (bands at 2 k-points) and 20 s (bands at 72 k-points) on 4 vCPUs (AMD EPYC).", "r²SCAN+rVV10 single point with band energies, 4 runs (8 atoms, 40 k-points): from 6 s (bands at 270 k-points) to 12 s (bands at 320 k-points) on 16 vCPUs (AMD EPYC), summing to 40 s.", "BoltzTraP2, band interpolation and Boltzmann transport (8 atoms, 5 bands, 550 irreducible k-points): 8 s on 4 vCPUs (AMD EPYC).", "Together these used 13 vCPU-minutes."]}}